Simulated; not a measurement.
{"material": "Fm-3m BaF₂(111) on P-6m2 WN(0001)", "what": "A dielectric film's permittivity, and the inverse capacitance of its ideal interface, calculated in r²SCAN+rVV10", "check_against_measurements": "The interface capacitance from this method failed its check against measurements, so it is only an ideal, abrupt interface's and shouldn't be taken for a real device's. On six measured capacitors it did worse than guessing, being about 60 m²/F too low for two of amorphous Al₂O₃, for which sapphire stood in, and from 7 too low to 9 too high for the others. The permittivities were far better than guessing, but also missed the bars that were set beforehand: the static one through a few crystals with soft modes, and the electronic one narrowly.", "cell": {"method": "Both lattices are from r²SCAN+rVV10 in VASP, and the electrode is strained to fit the film. This is the pair's smallest fit, whose faces needn't be those that would grow. The learned potential PET-MAD, with D3's dispersion, relaxed 32 placings and chose the endings and how the two lie. r²SCAN+rVV10 in our DFT code then relaxed the stack to 0.01 eV/Å, within any symmetry that it nearly had, and with the electrode's last 3 Å held where that potential left it. The DFT runs have no spin. It wasn't searched for unstable modes, and nothing tests whether the two would react.", "film": {"bulk_lattice_lengths_A": [6.155, 6.155, 6.155], "atoms": 54, "thickness_between_outer_atoms_A": 19.7, "plane_at_the_interface_before_relaxing": "3 F"}, "electrode": {"bulk_lattice_lengths_A": [2.845, 2.845, 2.888], "atoms": 56, "thickness_between_outer_atoms_A": 9.9, "plane_at_the_interface_before_relaxing": "7 W", "strain_in_the_plane": "+0.2% and +0.2%"}, "shortest_distance_across": "2.14 Å, from the electrode's W to the film's F"}, "definitions": "The permittivity is along the film's normal. For a film of thickness t, 1/C per area is t/(ε ε₀) plus this one interface's inverse capacitance, and a capacitor's other interface adds its own. t counts from where the film would begin if all its atoms had the density of its middle, and each Å by which that plane is moved into the film adds 11.29/ε m²/F. A negative value only means that the film acts thinner than t. The added oxide thickness is the same quantity in Å of SiO₂. The electrode's imperfect screening is included. A small part of that, the Fermi level's rise within its bands, was worked out from its levels outside the program. Here t counts from 1.42 Å above the electrode's highest atom. Our DFT code's own output counts t from the input's dielectric_boundary, midway between the two sides, and lacks that small part, so it prints another value.", "with_relaxed_ions": {"method": "r²SCAN+rVV10, on 4×4 k-points with 0.15 eV of Gaussian smearing. A charged sheet over the film draws in 3×10¹² electrons per cm², and the values come from a straight line through the potential's change in the film. The ions relax in its field, at 0 K, with the film free along its normal and in shear but clamped in its plane. Constant forces cancel those that the first relaxation left.", "program": "Our DFT code (PAW, 500 eV)", "known_error": "The permittivity was a median of 4% from measurements at room temperature, on 39 crystals, but four of the five measured above 30 came out 18 to 110% too high. The inverse capacitance failed its check, and in trials on about 40 stacks a thicker film, a tighter relaxation or an electrode's finer k-mesh moved it by up to 0.8 m²/F, but for one that then fell into another structure.", "errors_from_the_lines_bend_and_any_leak_alone": {"permittivity": 0.01, "inverse_capacitance_m2_per_F": 0.02}, "static_permittivity": 7.4, "inverse_interface_capacitance_m2_per_F": -0.6, "added_oxide_thickness_A": -0.2}, "with_frozen_ions": {"method": "r²SCAN+rVV10, on 4×4 k-points with 0.15 eV of Gaussian smearing. A charged sheet over the film draws in 3×10¹² electrons per cm², and the values come from a straight line through the potential's change in the film. The ions are frozen.", "program": "Our DFT code (PAW, 500 eV)", "known_error": "The permittivity was 5% too high on average, against 36 measured crystals. This inverse capacitance wasn't compared with measurements. A k-mesh twice as fine moved it by up to 0.3 m²/F on ten electrodes. VASP repeated it within 0.5 on five of the six stacks that had a value in both codes.", "errors_from_the_lines_bend_and_any_leak_alone": {"permittivity": 0.003, "inverse_capacitance_m2_per_F": 0.06}, "electronic_permittivity": 2.3, "inverse_interface_capacitance_m2_per_F": -1.9, "added_oxide_thickness_A": -0.7}, "bulk_crystal": {"method": "The dielectric response of the film's bulk crystal in r²SCAN+rVV10, along the film's normal, at 0 K and in a fixed cell", "program": "our DFT code", "known_error": "Against measurements, the electronic value was 5% too high on average (41 crystals). The static one was a median of 5% off (43), but up to 60% too high where a mode is soft, and over three times too high in rutile.", "pressure_at_this_lattice_GPa": 0.2, "static_permittivity": 7.33, "electronic_permittivity": 2.3}, "structure": {"about": "As relaxed above. The first 54 atoms are the film's.", "cell_in_the_plane_A": [[0.0, 7.539], [-6.529, -3.769]], "symbols": "F Ba F F Ba F F Ba F F Ba F F Ba F F Ba F F Ba F F Ba F F Ba F F Ba F F Ba F F Ba F F Ba F F Ba F F Ba F F Ba F F Ba F F Ba F N W N W N W N W N W N W N W N W N W N W N W N W N W N W N W N W N W N W N W N W N W N W N W N W N W N W N W N W", "positions_A": "-4.35 0.00 37.68; -2.18 1.25 36.87; -4.35 2.51 35.96; -2.18 1.25 34.24; -4.35 2.51 33.33; -4.35 0.00 32.43; -4.35 2.51 30.65; -4.35 -0.01 29.76; -2.18 1.25 28.87; -4.36 0.00 27.09; -2.18 1.25 26.20; -4.35 2.51 25.30; -2.18 1.25 23.53; -4.35 2.51 22.63; -4.38 0.01 21.73; -4.35 2.51 19.91; -4.43 -0.01 19.04; -2.28 0.71 17.99; -6.53 3.76 37.68; -4.35 5.02 36.87; 0.00 2.51 35.96; -4.35 -2.52 34.24; 0.00 2.51 33.33; 0.00 0.00 32.43; -6.53 -1.26 30.65; 0.00 0.00 29.76; -4.35 -2.52 28.87; 0.00 0.00 27.09; -4.35 5.02 26.20; -6.53 -1.26 25.32; -4.35 5.02 23.53; -6.53 -1.26 22.67; -6.50 -3.76 21.73; -6.53 -1.26 19.99; -6.49 -3.71 19.04; -3.83 5.20 17.99; -2.18 3.76 37.68; 0.00 5.02 36.87; -2.18 6.28 35.96; -6.53 1.25 34.24; -2.18 -1.26 33.33; -2.18 3.76 32.43; -2.18 6.28 30.65; -2.18 3.76 29.76; -6.53 1.25 28.87; -2.18 3.76 27.09; -6.53 1.26 26.20; -2.18 6.28 25.31; -6.53 1.26 23.53; -2.18 6.28 22.62; -2.18 3.73 21.73; -2.18 6.28 20.04; -2.14 3.70 19.04; -0.42 5.38 17.99; -2.18 6.28 6.00; -2.49 0.35 7.13; -2.18 6.28 8.67; -2.49 0.36 10.03; -2.18 6.28 11.41; -2.47 0.27 12.92; -2.18 6.28 14.52; -2.45 0.42 15.87; -5.91 3.05 6.00; -6.22 -2.88 7.13; -5.91 3.05 8.67; -6.22 -2.88 10.04; -5.90 3.04 11.47; -6.22 -2.89 12.92; -5.99 2.99 14.33; -6.26 -2.88 15.64; -0.31 4.12 6.00; -0.62 5.74 7.13; -0.31 4.12 8.67; -0.61 5.74 10.03; -0.32 4.12 11.45; -0.70 5.76 12.92; -0.32 4.19 14.27; -0.58 5.67 15.87; -3.11 3.58 6.00; -3.42 5.20 7.13; -3.11 3.58 8.67; -3.43 5.19 10.03; -3.12 3.58 11.47; -3.36 5.26 12.92; -3.11 3.68 14.33; -3.50 5.20 15.87; -4.04 0.89 6.00; -4.35 2.51 7.13; -4.04 0.89 8.67; -4.35 2.51 10.04; -4.05 0.90 11.47; -4.35 2.51 12.98; -3.96 0.85 14.33; -4.35 2.51 15.65; -4.98 -1.80 6.00; -5.29 -0.18 7.13; -4.98 -1.80 8.67; -5.29 -0.18 10.04; -4.98 -1.80 11.45; -5.28 -0.18 12.92; -4.92 -1.82 14.27; -5.26 -0.22 15.64; -1.25 1.43 6.00; -1.56 3.05 7.13; -1.25 1.43 8.67; -1.56 3.05 10.04; -1.24 1.43 11.45; -1.57 3.05 12.92; -1.29 1.39 14.27; -1.54 3.09 15.64"}, "run_times": ["structure search with the learned potential PET-MAD and D3 (110 atoms): 211 s on 16 vCPUs (AMD EPYC).", "r²SCAN+rVV10 relaxation of the stack in our DFT code (110 atoms): 184 s on 16 vCPUs (AMD EPYC).", "r²SCAN+rVV10 gating of the stack with frozen ions in our DFT code (110 atoms): 278 s on 16 vCPUs (AMD EPYC).", "r²SCAN+rVV10 gating of the stack with relaxed ions in our DFT code (110 atoms): 873 s on 16 vCPUs (AMD EPYC).", "r²SCAN+rVV10 dielectric response of the bulk crystal in our DFT code (3 atoms): 16 s on 16 vCPUs (AMD EPYC)."]}